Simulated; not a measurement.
{"formula": "B2O3", "space_group": "Cmc2_1", "property": "phonon spectrum", "method": {"name": "harmonic phonons by finite displacements in r²SCAN", "program": "The DFT code for the forces and phonopy 4.13 for the dynamical matrices, with our own scripts for the force constants, their interpolation and the sums", "known_error": "In our tests of r²SCAN on insulators without moments, the highest optical frequency at Γ, without any longitudinal shift, was typically 1.3% from the measured one (91 crystals) and the entropy at 298 K 1.2% (62), with nine in ten within about 6 and 4%, but one soft polar mode was 30% too low. Those tests had phonopy's usual interpolation, and not this one, which hasn't been tested against measurement. It's least sure for the softest sound waves, which it can make too stiff or too soft, and so for the displacements, above all in layers, chains or molecules."}, "notes": ["The force constants are from frozen waves at 13 distinct wavevectors, on a superlattice that is at least 12 Å across.", "The LO–TO splitting is from Born charges and ε∞ found by perturbation theory with r²SCAN.", "The optical frequencies at Γ are without the shift of the longitudinal modes.", "The sums over the modes are given whether or not the crystal survives to each temperature, and leave out anharmonicity and thermal expansion.", "An instability between the calculated wavevectors could be missed, as could a weak one to a uniform strain.", "The Debye temperature is that of a Debye spectrum with the same mean frequency, and can lie far from the usual one, which rests on the sound waves.", "Wavevectors q are in the reciprocal axes of the conventional cell.", "The remaining notes are on the crystal's structure and ground state.", "The measured crystal that matches it was made under high pressure, and may be only metastable at normal pressure.", "A real form can lie above another if it is made at high pressure or temperature. DFT can also misrank two forms, as r²SCAN puts rutile above anatase, and hcp Co above bcc.", "The gap in r²SCAN is typically 20 to 30% too narrow, by our tests."], "caution": "The crystal's structure or ground state is in some doubt; see the notes after the results.", "values": {"has_imaginary_modes": false, "highest_frequency_cm-1": 1537, "optical_frequencies_at_gamma_cm-1": [289, 299, 336, 388, 455, 528, 558, 590, 600, 672, 699, 700, 778, 805, 816, 835, 859, 861, 882, 924, 957, 1001, 1059, 1118, 1195, 1257, 1257], "highest_longitudinal_frequency_at_gamma_cm-1": 1537, "frequencies_at_zone_boundary_cm-1": {"q = (1, 0, 0)": [126, 188, 303, 338, 386, 393, 442, 446, 493, 501, 583, 618, 647, 670, 724, 754, 767, 812, 819, 822, 860, 882, 919, 995, 1051, 1072, 1121, 1240, 1305, 1499], "q = (1/2, 1/2, 0)": [184, 258, 272, 326, 352, 394, 398, 421, 517, 549, 556, 575, 619, 685, 721, 737, 823, 834, 836, 869, 894, 904, 979, 983, 984, 1073, 1172, 1183, 1293, 1392], "q = (1/2, 1/2, 1/2)": [220, 220, 313, 313, 426, 426, 458, 458, 525, 525, 573, 573, 591, 591, 727, 727, 774, 774, 816, 816, 849, 849, 1034, 1034, 1105, 1105, 1201, 1201, 1325, 1325], "q = (0, 0, 1/2)": [255, 255, 256, 256, 263, 263, 428, 428, 514, 514, 608, 608, 662, 662, 695, 695, 790, 790, 816, 816, 887, 887, 1058, 1058, 1105, 1105, 1227, 1227, 1254, 1254], "q = (1, 0, 1/2)": [296, 296, 305, 305, 386, 386, 489, 489, 515, 515, 540, 540, 602, 602, 704, 704, 786, 786, 798, 798, 904, 904, 1018, 1018, 1034, 1034, 1230, 1230, 1372, 1372]}, "dispersion_cm-1": {"(ζ, 0, 0)": {"ζ = 0": [0, 0, 0, 289, 299, 336, 388, 455, 528, 558, 591, 600, 672, 699, 725, 778, 806, 816, 835, 859, 861, 922, 925, 957, 1059, 1082, 1118, 1195, 1257, 1537], "ζ = 1/2": [113, 129, 252, 254, 336, 374, 412, 459, 497, 530, 591, 598, 673, 701, 713, 764, 813, 819, 828, 836, 857, 888, 922, 973, 1055, 1068, 1119, 1250, 1257, 1520], "ζ = 1": [126, 188, 303, 338, 386, 393, 442, 446, 493, 501, 583, 618, 647, 670, 724, 754, 767, 812, 819, 822, 860, 882, 919, 995, 1051, 1072, 1121, 1240, 1305, 1499]}, "(0, ζ, 0)": {"ζ = 0": [0, 0, 0, 289, 301, 336, 388, 456, 528, 558, 590, 615, 672, 699, 700, 778, 805, 816, 859, 861, 881, 924, 957, 1001, 1058, 1085, 1195, 1239, 1257, 1257], "ζ = 1/2": [240, 255, 275, 290, 349, 389, 413, 436, 480, 501, 586, 595, 650, 699, 707, 721, 822, 826, 838, 877, 895, 904, 947, 979, 986, 1135, 1156, 1230, 1231, 1390], "ζ = 1": [126, 188, 303, 338, 386, 393, 442, 446, 493, 501, 583, 618, 647, 670, 724, 754, 767, 812, 819, 822, 860, 882, 919, 995, 1051, 1072, 1121, 1240, 1305, 1499]}, "(0, 0, ζ)": {"ζ = 0": [0, 0, 0, 289, 299, 339, 388, 455, 537, 558, 590, 600, 672, 700, 700, 785, 805, 816, 835, 859, 881, 925, 957, 1001, 1059, 1118, 1134, 1257, 1257, 1290], "ζ = 1/4*": [132, 151, 228, 284, 284, 347, 347, 451, 548, 548, 557, 614, 634, 686, 688, 797, 812, 813, 813, 844, 868, 873, 1007, 1037, 1091, 1122, 1151, 1254, 1256, 1276], "ζ = 1/2": [255, 255, 256, 256, 263, 263, 428, 428, 514, 514, 608, 608, 662, 662, 695, 695, 790, 790, 816, 816, 887, 887, 1058, 1058, 1105, 1105, 1227, 1227, 1254, 1254]}}, "density_of_states": {"bin_width_cm-1": 100, "percent_of_modes": [0, 2, 8, 9, 8, 11, 9, 9, 16, 4, 8, 5, 6, 3, 1, 0]}, "mean_frequency_cm-1": 726, "mean_frequency_by_element_cm-1": {"B": 854, "O": 640}, "debye_temperature_of_the_mean_frequency_K": 1392, "widest_gap_cm-1": 0, "zero_point_energy_meV_per_atom": 135.0, "vibrational_free_energy_meV_per_atom": {"50 K": 135, "100 K": 135, "200 K": 133, "298 K": 128, "600 K": 90, "1000 K": -6}, "vibrational_entropy_J_per_K_mol_atoms": {"50 K": 0.1, "100 K": 0.6, "200 K": 3.3, "298 K": 6.7, "600 K": 17.5, "1000 K": 28.2}, "isochoric_heat_capacity_J_per_K_mol_atoms": {"50 K": 0.2, "100 K": 1.8, "200 K": 6.5, "298 K": 11.1, "600 K": 19.1, "1000 K": 22.5}, "isochoric_specific_heat_at_298_K_J_per_g_K": 0.797, "mean_on_site_force_constant_N_per_m": {"B": 523, "O": 477}, "rms_displacement_along_one_axis_at_298_K_Å": {"B": 0.056, "O": 0.058}, "rms_displacement_along_one_axis_at_0_K_Å": {"B": 0.048, "O": 0.047}, "rms_displacement_by_axis_at_298_K_Å": {"B": {"a": 0.055, "b": 0.057, "c": 0.054}, "O": {"a": 0.058, "b": 0.059, "c": 0.058}}}, "measured": ["Measured on B2O3 (amorphous): Debye temperature 259 K (low-temperature limit).", "Measured on B2O3 (amorphous): Debye temperature 259 K (from elastic constants, sound velocities).", "Measured on B2O3 (amorphous, glass): Debye temperature 279.1 K (from elastic constants, ultrasonic).", "Measured on B2O3 (amorphous): heat capacity 14.6 cal/(mol K) (298 K).", "Measured on B2O3 (phase not stated): heat capacity 62 J/(mol K) (298 K, crystalline).", "Measured on B2O3 (phase not stated): heat capacity 62.05 J/(mol K) (298.15 K, crystalline).", "Measured on B2O3 (phase not stated): standard entropy 54 J/(mol K) (298 K, crystalline).", "Measured on B2O3 (hexagonal, P3121): standard entropy 54 J/(mol K) (298 K).", "Measured on B2O3 (α (hexagonal), P3121): standard entropy 53.97 J/(mol K) (single crystal)."], "structure": {"cell": {"a": 7.809, "b": 4.617, "c": 4.132}, "sites": [["B", "8b", 0.1651, 0.1591, 0], ["O", "4a", 0, 0.2453, 0.9325], ["O", "8b", 0.2091, 0.1304, 0.3505]], "relaxed_in": "r²SCAN", "starting_structure": "a measured one from the Crystallography Open Database"}, "ground_state": {"method": "r²SCAN", "program": "dft", "energy_above_hull_meV_per_atom": 11, "magnetic_order": "none"}, "notes_on_the_results": {"notes": ["For the interpolation, each force constant, apart from the dipoles' part, which is summed by Ewald's method, is shared among its pair's periodic images, with weights that fall as the seventh power of their distance, and the shares are then adjusted to meet Born and Huang's conditions of rotational invariance and zero stress. That leaves the modes at the superlattice's own wavevectors as they were calculated.", "The zone's boundary is listed only where a wave doubles the cell. The softest mode there has 76% of its kinetic energy on O and 24% on B. O moves furthest.", "The spectrum has no gap wider than 6 cm⁻¹.", "The dispersion's lines are in the reciprocal axes of the conventional cell, and run from Γ up to the wave that doubles the primitive cell. A point with * is interpolated, which is least sure for the lowest branches, and can make a real mode imaginary, or an imaginary one real. At ζ = 0 the longitudinal modes have their shift for that direction.", "The remaining notes are on the crystal's structure and ground state.", "The crystal lies 11 meV per atom above another structure of this formula, a measured one (COD 1510796) in space group P3_121."]}, "run_times": {"this_property": ["r²SCAN single point, 71 runs: from 6 s (10 atoms, 128 k-points) to 16 s (20 atoms, 64 k-points) on 4 vCPUs (AMD EPYC), summing to 13 min.", "r²SCAN single point, 94 runs: from 6 s (40 atoms, 32 k-points) to 32 s (80 atoms, 16 k-points) on 16 vCPUs (AMD EPYC), summing to 26 min.", "r²SCAN DFPT permittivity and Born charges with their ground state (10 atoms, 120 k-points, further k-points of its own for the field's response): 10 s on 4 vCPUs (AMD EPYC).", "phonopy, phonon spectrum and thermal properties from given force constants (10 atoms): 4 s on 4 vCPUs (AMD EPYC).", "phonopy, phonon spectrum and thermal properties from given force constants (10 atoms): 22 s on 1 vCPU (Intel Xeon).", "phonopy, phonon density of states from given force constants (10 atoms): 8 s on 1 vCPU (Intel Xeon).", "phonopy, phonon dispersion from given force constants (10 atoms): 1 s on 1 vCPU (Intel Xeon).", "Together these used 7.7 vCPU-hours."]}}